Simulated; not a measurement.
{"formula": "GdYbCd2", "space_group": "Fm-3m", "property": "optical response and colour of a metal", "method": {"name": "r²SCAN", "program": "dft", "known_error": "In our tests on 21 metals, its reflectance near 633 nm missed the measured one by 4 percentage points in the median, but by 19 to 28 in copper, TiN and AuAl₂, and in an earlier test by 38 in VN."}, "notes": ["The spectrum is that of independent particles, without local fields or spin–orbit coupling. The free electrons' damping isn't calculated, but taken as 0.1 eV. The transitions between bands are smeared by 0.1 eV, and their lifetimes, which would smooth peaks and dips, are left out.", "A reflectance is a flat surface's at normal incidence, and the colour is that of its mirror reflection in daylight. They and ε are means over polarisations. The film is free-standing and has that mean ε, and the sunlight is AM1.5G. The sphere is far smaller than the wavelength, and a value for a range is a mean over photon energy. The dip is the lowest clear local minimum from 390 to 750 nm, and its place is only rough.", "The lowest plasmon is taken as the first energy at which ε₁ rises through zero with an ε₂ under 2, or under 5 if that zero is sharp. The strongest peak of energy loss can lie far higher. Over 8 eV ε₁ often grazes zero, so the plasmon can be many eV wide, and another zero could have counted. Its energy hasn't been tested against measurement.", "The remaining notes are on the crystal's structure and ground state.", "r²SCAN binds trivalent Yb too weakly, by about 0.6 eV for each Yb atom beyond its usual error, and divalent YbCl₂ by 0.4, in our tests against measurement. It also puts Yb's filled 4f levels too high, which narrows the gap of a compound of divalent Yb or closes it.", "r²SCAN can choose the wrong magnetic order in a metal."], "caution": "The crystal's structure or ground state is in some doubt; see the notes after the results.", "values": {"unscreened_plasma_energy_of_free_electrons_eV": 2.86, "polarisation_of_plasmon_and_onset": "in the direction in which the crystal conducts best", "lowest_plasmon_eV": 9.06, "interband_onset_eV": null, "reflectance_percent": {"450 nm": 50, "550 nm": 53, "633 nm": 49, "650 nm": 49}, "permittivity_at_633_nm": {"ε1": -0.34, "ε2": 15}, "dip_in_reflectance": {"wavelength_nm": 400, "reflectance_percent": 43}, "interband_ε2": {"0.5 eV": 86, "0.75 eV": 36, "1 eV": 29, "1.25 eV": 19, "1.5 eV": 16, "2 eV": 15, "3 eV": 8.4, "5 eV": 4.7}, "plasmonic_quality_−ε1/ε2_at_633_nm": 0.02, "colour_CIELAB": {"L*": 77, "a*": -5, "b*": 2, "C*": 5}, "sunlight_absorbed_by_an_opaque_piece_percent": 42, "daylight_through_a_10_nm_film_percent": 29, "width_of_hyperbolic_range_eV": null, "absorption_of_a_small_sphere_in_water_um2_per_um3": {"400 to 700 nm": 22, "700 to 1350 nm": 7.7}, "mean_interband_ε2_from_800_to_2500_nm": 32}, "structure": {"cell": {"a": 7.51}, "sites": [["Gd", "4a", 0, 0, 0], ["Yb", "4b", 0.5, 0.5, 0.5], ["Cd", "8c", 0.25, 0.25, 0.25]], "relaxed_in": "r²SCAN", "starting_structure": "a calculated one from the Alexandria database"}, "ground_state": {"method": "r²SCAN", "program": "dft", "energy_above_hull_meV_per_atom": 5, "magnetic_order": "antiferromagnetic"}, "notes_on_the_results": {"notes": ["The free electrons' plasma energy is 2.86 eV (3.6 along c, 2.4 along b and 2.4 along a). The plasmon is given for light polarised in the direction in which the crystal conducts best. That polarisation's ε₁ first rises through zero at 1.82 eV, but with an ε₂ of 13 that is too damped to count as a plasmon. The lowest zero that is sharp, or has little loss, is the plasmon at 9.06 eV.", "For light polarised in the direction in which the crystal conducts best, the ε₂ of the transitions between bands is already over 1 at 0.3 eV, the lowest energy that is looked at, so no onset is given. A clear window, in which it stays under 1 just above the plasmon, is looked for only where the plasmon lies under 5 eV.", "At 633 nm, by axis, ε is −0.70 + 14i along a, −0.70 + 14i along b and 0.36 + 15i along c.", "The absorption of a small sphere of it in water has no strong, clear peak between 0.5 and 5 eV, but rises to 110 μm² per μm³ by 5 eV. The sphere's plasmon needs ε₁ near −3.5 and a small ε₂.", "From 1.83 eV to 1.99 eV, ε₁ is negative for one polarisation and positive for another. But to count as hyperbolic it has to be larger in size than ε₂ in both, and no such range is 0.05 eV wide. Within that stretch it comes nearest at 1.88 eV, where ε is −1.6 + 14i along a and 0.64 + 14i along c.", "These are the figures of the magnetic order that is given, and can change much with that order. The plasma energy and colour can be far off if the moments are false. Correlation, which makes the electrons of a narrow f band heavier, is left out, so the real plasma energies are probably lower. Its magnetic order, with its orbitals, has less symmetry than the structure, and so adds to any difference between polarisations. Domains, or warmth, would average that part out. r²SCAN misplaces the f levels of Gd and Yb, so the transitions from or to them are unreliable.", "The order of its spins splits polarisations that the structure makes alike, so its contrast between polarisations and any hyperbolic range may owe something to that order, and aren't given as values.", "The remaining notes are on the crystal's structure and ground state.", "Spin–orbit coupling takes the ground state's density of states at the Fermi level from 0.80 to 1.43 per eV per atom. So large a change may come from a sharp peak, and is then unreliable."]}, "run_times": {"this_property": ["r²SCAN single point with independent-particle optics (8 atoms, 400 k-points, 93 empty bands, k·p interpolation between the k-points, spin-polarised): 91 min on 4 vCPUs (Intel Xeon)."]}}